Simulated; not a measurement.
{"step": "(Cp)* → cyclo[CCHCHCHCH]* + H*", "abbreviations": {"Cp": "cyclopentadienyl, C5H5"}, "face": "NiSi(111)", "about": "Part of a network of reactions for the thermal atomic layer deposition of NiSi on itself. The slab was cut from the crystal at rev-vdW-DF2's lattice (a = 5.156, b = 3.364, c = 5.600 Å), and is 8.2 Å thick, with its lowest 57% of atoms held and Ni and Si outermost. In rev-vdW-DF2 it had the lowest surface energy, by only 1 to 3%, of 39 endings of 9 low-index faces that aren't polar, each in its smallest cell, at chemical potentials midway between those of the film's equilibria with its two neighbouring solids. In rev-vdW-DF2's tests of this slab with Cl, CO and an adatom, a finer k-mesh than the energies' moved an energy of adsorption by up to 0.01 eV (0.8%), a wider cell (where the site was the same) by 0.009 eV (0.7%), and more held layers by 0.03 eV (2.3%), where the percentages are of those energies' mean size.", "method": "Plane-wave PAW DFT in our DFT code. rev-vdW-DF2 made the structures and vibrations, from starts that learned potentials proposed, and r²SCAN+rVV10, optB88-vdW and RPBE are single points on those structures. optB88-vdW is close kin to rev-vdW-DF2, so their agreement shows little, and RPBE has no dispersion, so it binds large fragments too weakly. A star marks what is adsorbed. Each fragment is alone in its cell on a clean face, where a film that grows is crowded and rough. Energies are electronic, with no zero-point energy unless they say so. The slab is Ni42Si48, with its lowest 51 atoms held, in a cell of 1.16 nm² by 25 Å, with a dipole correction. Its k-mesh is 2×2 shifted for structures and 3×3 shifted for energies, which are extrapolated from a Gaussian smearing of 0.2 eV. Each energy had a search for lower electronic states. rev-vdW-DF2's also tested for a magnet, and the other methods have spin only where it found one. Wavenumbers are with the slab held still, so by the reduced mass the stretch of a bond to one of its atoms is too low, by up to about half where that atom is much the lighter. Reactants and products are each at their lowest found, and apart, from runs that aren't among those timed here. Atoms count as bonded within 1.22 times the sum of their covalent radii plus 0.1 Å, and hollows of different stacking aren't told apart.", "search": "The learned potential PET-MAD began 18 scans and 40 guesses with the bonds half made, and refined the lowest, which it also tried at 24 other places. Another learned potential climbed from 32 copies of the lowest tops. DFT tried 3 of the lowest paths, and a lower one may exist. Moves between sites and conformers are taken to be faster than the step. One calculator jumped between all these structures, which is the likely cause of any warning on its trajectory's energy.", "known_errors": ["Against 15 barriers of small molecules on Ru, Rh, Ir and NiAl, derived from measurements (three are those of functionals that match molecular beams, one of them RPBE), the mean absolute error was 0.41 eV (46% of the mean size) in rev-vdW-DF2, 0.50 (55%) in r²SCAN+rVV10, 0.35 (39%) in optB88-vdW and 0.16 (18%) in RPBE. On average rev-vdW-DF2 put the 7 from the gas 0.56 eV (77%) too low, the 5 splittings on the surface 0.29 eV (31%) too low and the 3 recombinations 0.28 eV (22%) too high. In rev-vdW-DF2, 29 differences between them of over 0.2 eV (0.87 on average) were 58% off, and 86% had the right sign. So rev-vdW-DF2 missed our pass mark (0.2 eV and 25%, with differences under 50% off and 85% right in sign). RPBE met it. Trends between faces are barely tested. No measured case had a halogen, a precursor or a large ligand, or was on Mo or a silicide.", "A random 162 steps were searched again on PET-MAD alone, about three times as hard and from another seed. In rev-vdW-DF2 its top was over 0.1 eV lower (about 14% of a typical barrier) in 24, and that much higher in 11. Only 10 of the lower ones were converged saddles that lead to the products, and those were at most 0.5 eV lower.", "As a test of the program alone, VASP made r²SCAN+rVV10 single points on the same structures for 1099 steps of smaller fragments without spin. Its barriers differed from our DFT code's by a mean 0.004 eV (0.6% of their mean size), and by at most 0.03."], "outcome": "The top is a saddle that was converged on DFT's forces, with a negative curvature along its mode. DFT relaxations from its two sides gave the structures before and after it. Those could stop at 0.05 eV/Å, so either may be a shelf and no true minimum.", "top_above_the_reactants_eV": {"rev-vdW-DF2": 1.64, "r²SCAN+rVV10": 1.68, "optB88-vdW": 1.65, "RPBE": 1.78, "range": "0.14 eV, 8% of their mean size (0.04 eV without RPBE)"}, "reaction_energy_eV": {"rev-vdW-DF2": 0.35, "r²SCAN+rVV10": 0.31, "optB88-vdW": 0.28, "RPBE": 0.14, "range": "0.21 eV, 78% of their mean size (0.07 eV without RPBE)", "signs": "agree"}, "rates": {"about": "By transition-state theory, at kT/h over the highest in free energy of the top and the two sides, with no tunnelling, diffusion or count of equivalent paths. Where two fragments meet, a constant is per site, and is to be multiplied by both coverages. The adsorbate's atoms vibrate harmonically on a rigid slab, with imaginary modes and those under 50 cm⁻¹ raised to that, which understates the entropy of what is loosely bound.", "°C": [200, 300, 400], "forward": {"rev-vdW-DF2_zero_point_change_to_the_top_eV": -0.17, "rev-vdW-DF2_prefactor_over_the_top_at_300_°C_per_s": "1.3e+13", "log10_rate_constant_per_s": {"rev-vdW-DF2": [-2.6, 0.2, 2.2], "r²SCAN+rVV10": [-3.0, -0.1, 1.9], "optB88-vdW": [-2.8, 0.1, 2.1], "RPBE": [-4.1, -1.0, 1.1], "range": [1.5, 1.2, 1.1], "range_without_RPBE": [0.4, 0.3, 0.3]}}, "backward": {"rev-vdW-DF2_zero_point_change_to_the_top_eV": -0.07, "rev-vdW-DF2_prefactor_over_the_top_at_300_°C_per_s": "2.3e+12", "log10_rate_constant_per_s": {"rev-vdW-DF2": [-0.7, 1.6, 3.2], "r²SCAN+rVV10": [-1.5, 0.9, 2.6], "optB88-vdW": [-1.6, 0.9, 2.6], "RPBE": [-4.4, -1.5, 0.6], "range": [3.7, 3.1, 2.6], "range_without_RPBE": [0.9, 0.7, 0.6]}}}, "in_rev-vdW-DF2": {"apart": {"(Cp)*": "C to 1 Si (×3)", "cyclo[CCHCHCHCH]*": "C to 1 Ni and 1 Si; C to 1 Si", "H*": "H to 1 Si"}, "along_the_path": {"before": {"eV_against_the_top_on_the_structures_mesh": -1.05, "parting_C7–H8_Å": 1.1, "bonded": "C to 1 Si (×3)"}, "top": {"eV_against_the_top_on_the_structures_mesh": 0.0, "parting_C7–H8_Å": 1.87, "bonded": "C to 1 Si (×2); C to 1 Ni and 1 Si; H to 1 Ni"}, "after": {"eV_against_the_top_on_the_structures_mesh": -0.3, "parting_C7–H8_Å": 2.89, "bonded": "C to 1 Si (×2); C to 1 Ni and 1 Si; H to 1 Ni and 1 Si"}}, "at_the_top": {"bonds_to_the_slab_Å": {"C1–Si(s)": [1.98], "C7–Si(s)": [1.99], "C7–Ni(s)": [2.0], "H8–Ni(s)": [1.5], "C9–Si(s)": [1.9]}, "own_bonds_Å": {"C1–C3": 1.49, "C3–C5": 1.37, "C5–C7": 1.47, "C1–C9": 1.55, "C7–C9": 1.52}, "bader_charge_e": -1.8, "bader_charges_e": {"C1": -0.54, "C3": -0.04, "C5": -0.05, "C7": -0.64, "C9": -0.61}, "work_function_eV": {"clean": 4.92, "with_it": 4.41}, "d_band_centre_of_the_bonded_atoms_when_clean_eV": -2.02, "largest_move_of_a_slab_atom_Å": 0.4, "wavenumbers_cm-1": "622i 161 187 268 294 346 363 391 564 610 736 751 784 893 925 928 991 1022 1072 1098 1099 1143 1209 1302 1458 1863 2845 2963 3088 3108", "structure_Å": "C1 0.00 0.00 1.69; H2 0.36 -0.79 2.36; C3 -0.10 1.34 2.35; H4 0.67 1.74 3.01; C5 -1.24 2.00 2.00; H6 -1.50 3.02 2.29; C7 -1.96 1.22 0.99; H8 -3.76 1.03 1.49; C9 -1.45 -0.20 1.19; H10 -2.04 -0.60 2.05; Si(s) 1.07 -0.13 0.03; Si(s) -1.72 2.40 -0.60; Ni(s) -3.69 1.01 -0.01; Si(s) -1.97 -1.35 -0.23"}}, "run_times": ["a search for a fragment's poses with the learned potential PET-MAD (100 atoms): 893 s on 16 vCPUs (AMD EPYC).", "a search for a step's saddles with the learned potential PET-MAD (100 atoms): 1,387 s on 16 vCPUs (AMD EPYC).", "rev-vdW-DF2 search for a saddle and its ends in our DFT code, with the learned potential PET-MAD choosing the steps (100 atoms): 1,071 s on 16 vCPUs (AMD EPYC).", "rev-vdW-DF2 relaxation of a slab in our DFT code (90 atoms): 40 s on 16 vCPUs (AMD EPYC).", "rev-vdW-DF2 single point on a slab in our DFT code, with a search for lower electronic states, 3 runs (90 to 100 atoms): 27 to 390 s each on 16 vCPUs (AMD EPYC).", "r²SCAN+rVV10 single point on a slab in our DFT code, with a search for lower electronic states, 2 runs (90 to 100 atoms): 126 to 267 s each on 16 vCPUs (AMD EPYC).", "optB88-vdW single point on a slab in our DFT code, with a search for lower electronic states, 2 runs (90 to 100 atoms): 44 to 56 s each on 16 vCPUs (AMD EPYC).", "RPBE single point on a slab in our DFT code, with a search for lower electronic states, 2 runs (90 to 100 atoms): 29 to 58 s each on 16 vCPUs (AMD EPYC).", "searches for saddles and their ends with a learned potential, and not DFT (100 atoms): 10 s on one shared H100.", "rev-vdW-DF2 force constants of an adsorbate by finite differences in our DFT code, 2 runs (100 atoms): 624 to 738 s each on 16 vCPUs (AMD EPYC)."]}